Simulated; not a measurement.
{"formula": "La2Pt4Sn3Bi", "space_group": "P-4m2", "property": "relaxed structure and formation energy", "method": {"name": "r²SCAN", "program": "dft", "known_error": "On alloys and other crystals with few anions or none in our tests, it missed measured formation enthalpies by 0.05 eV per atom and volumes by 1.5% on average. Its competing phases and elements may have used any of our builds. Put on one zero, their energies agreed within 0.13 meV per atom in nine of ten, but about one magnetic run in fifty ended in another state."}, "notes": ["A learned potential took the relaxation's first steps, and DFT finished it. No distortion of lower symmetry was looked for, except any that an order of spins or orbitals brings, so the crystal may be unstable against one.", "The values with spin–orbit coupling rest on a further run, with no atom moved. All the others leave it out. In our tests on four compounds of Pb, formation energies lay 0.12 eV per atom below measured enthalpies on average without the coupling, and 0.03 below with it.", "The hull is built from a list of measured and predicted phases of these elements, in the same method. Most of those were relaxed by a learned potential and then loosely by DFT, which in a few left the potential's cell as it was.", "In our tests the cohesive energies of 22 transition metals missed by 0.4 eV per atom on average, and a compound carries its elements' errors in proportion.", "Without spin–orbit coupling, which lowers free atoms of Tl, Pb, Bi and Po, the cohesive energy is too high.", "The states at the Fermi level are averaged over about 0.1 eV.", "A label such as Pt1 counts that element's sites, in the structure's order.", "Our list of phases has no other structure of this formula, so none was compared.", "r²SCAN puts grey tin, the reference for Sn, about 0.1 eV per atom too far below white tin, the metal (against the real difference in Mehl et al., arXiv:2010.07168). So a metal's formation energy can be about 0.1 eV too high for each Sn atom, as our fit to measured intermetallics also finds, with a wide scatter. That changes its energy above the hull only where elemental Sn is a competing phase."], "structure": {"cell": {"a": 4.691, "c": 10.64}, "sites": [["La", "2g", 0, 0.5, 0.2339], ["Pt", "1a", 0, 0, 0], ["Pt", "1b", 0.5, 0.5, 0], ["Pt", "2g", 0, 0.5, 0.6338], ["Sn", "1c", 0.5, 0.5, 0.5], ["Sn", "2g", 0, 0.5, 0.8779], ["Bi", "1d", 0, 0, 0.5]], "relaxed_in": "r²SCAN", "before_relaxation": {"source": "a calculated one from the Alexandria database", "space_group": "P-4m2", "cell": {"a": 4.714, "c": 10.734}, "sites": [["La", "2g", 0, 0.5, 0.2306], ["Pt", "1a", 0, 0, 0], ["Pt", "1b", 0.5, 0.5, 0], ["Pt", "2g", 0, 0.5, 0.6348], ["Sn", "1c", 0.5, 0.5, 0.5], ["Sn", "2g", 0, 0.5, 0.8771], ["Bi", "1d", 0, 0, 0.5]]}}, "values": {"formation_energy_eV_per_atom": -0.89, "energy_above_hull_meV_per_atom": 78, "cohesive_energy_eV_per_atom": 5.15, "band_gap_eV": 0.0, "states_at_fermi_level_per_eV_per_atom": 0.58, "unenhanced_sommerfeld_coefficient_mJ_per_K2_per_mol_of_atoms": 1.36, "density_g_per_cm3": 11.51, "volume_Å3_per_atom": 23.42, "magnetic_order": "none", "formation_energy_with_spin_orbit_eV_per_atom": -0.848, "band_gap_with_spin_orbit_eV": 0.0, "states_at_fermi_level_with_spin_orbit_per_eV_per_atom": 0.58, "dimensions_of_bonding": 3, "is_polar": false, "nearest_neighbours_Å": {"Pt–Sn": 2.6, "Pt–Bi": 2.74, "La–Pt": 3.42}, "neighbours": {"La": "8 Pt (4 at 3.42 and 4 at 3.60 Å), 6 Sn (4 at 3.52 and 2 at 3.68 Å) and 2 Bi at 3.68 Å [1 more Sn at 3.79 Å]", "Pt1 and Pt2": "4 Sn at 2.68 Å, 4 Pt at 3.32 Å and 4 La at 3.42 Å", "Pt3": "3 Sn (1 at 2.60 and 2 at 2.74 Å), 2 Bi at 2.74 Å and 4 La at 3.60 Å", "Sn1": "4 Pt at 2.74 Å, 4 Bi at 3.32 Å and 4 La at 3.68 Å [distorted cuboctahedron]", "Sn2": "5 Pt (1 at 2.60 and 4 at 2.68 Å) and 4 La at 3.52 Å [1 more La at 3.79 Å]", "Bi": "4 Pt at 2.74 Å, 4 Sn at 3.32 Å and 4 La at 3.68 Å [distorted cuboctahedron]"}, "lowest_mixture_of_other_formulas": [{"formula": "LaPt2Sn2", "space_group": "P2_1/c", "share_of_atoms": 0.5, "formation_energy_eV_per_atom": -0.991, "structure_is_by_analogy": true}, {"formula": "LaPtBi", "space_group": "F-43m", "share_of_atoms": 0.3, "formation_energy_eV_per_atom": -1.169, "structure_is_from": "the Materials Project"}, {"formula": "PtSn", "space_group": "P6_3/mmc", "share_of_atoms": 0.2, "formation_energy_eV_per_atom": -0.607, "structure_is_from": "the Materials Project"}], "energy_above_that_mixture_meV_per_atom": 78}, "notes_on_the_results": {"notes": ["The formation energy is relative to double hcp La, fcc Pt, grey Sn and rhombohedral Bi.", "No lower state came from starting with parallel or opposed spins."]}, "run_times": {"relaxation_and_ground_state": ["The learned potential PET-MAD, first guess at the structure, which DFT may not use (10 atoms): 18 s on 4 vCPUs (AMD EPYC).", "r²SCAN single point, 9 runs: from 19 s (10 atoms, 128 k-points, light settings) to 71 s (20 atoms, 64 k-points, spin-polarised, light settings) on 4 vCPUs (Intel Xeon), summing to 6.1 min.", "r²SCAN single point, 2 runs (20 atoms, 64 k-points, spin-polarised, light settings): 13 to 73 s each on 16 vCPUs.", "r²SCAN relaxation, 2 runs (10 atoms, 6 steps): 15 s (192 k-points) and 38 s (384 k-points) on 16 vCPUs.", "r²SCAN single point with band energies (10 atoms, 196 k-points, bands at 121 k-points): 10 s on 16 vCPUs (AMD EPYC).", "r²SCAN single point with density of states (10 atoms, 72 k-points, 576-point k-mesh for the density of states): 34 s on 4 vCPUs (Intel Xeon).", "r²SCAN+SOC single point with density of states (10 atoms, 72 k-points, 576-point k-mesh for the density of states): 49 s on 16 vCPUs (Intel Xeon).", "Together these used 81 vCPU-minutes."]}}